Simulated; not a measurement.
{"formula": "C16H12F3NO3", "space_group": "P-1", "property": "spin–orbit splittings at the band edges", "method": {"name": "r²SCAN with spin–orbit coupling", "program": "dft", "known_error": "In our tests on 11 semiconductors with no atom heavier than tellurium, r²SCAN's split-off energies were typically 5% under the measured ones (in Carrier and Wei, arXiv:cond-mat/0403409), while its gaps are usually too narrow, and its spin splittings have had only one test against measurement (Sakano et al., arXiv:1205.3005)."}, "notes": ["The bands, and so the gap, were made self-consistent with spin–orbit coupling, with no atom moved.", "The crystal has an inversion, which with time reversal keeps every level twofold, so no band's spins are split.", "Coordinates of k are in the reciprocal axes of the conventional cell.", "The remaining notes are on the crystal's structure and ground state.", "In a crystal of molecules, the gap in r²SCAN+rVV10 was typically 35 to 45% narrower than by G₀W₀ in our tests."], "structure": {"cell": {"a": 6.795, "b": 9.66, "c": 11.001, "alpha": 97.33, "beta": 106.62, "gamma": 99.61}, "sites": [["C", "2i", 0.0304, 0.042, 0.2776], ["C", "2i", 0.0418, 0.2102, 0.7214], ["C", "2i", 0.0404, 0.929, 0.3451], ["C", "2i", 0.0706, 0.986, 0.856], ["C", "2i", 0.1326, 0.1889, 0.3443], ["C", "2i", 0.1316, 0.2395, 0.8562], ["C", "2i", 0.1506, 0.1243, 0.9224], ["C", "2i", 0.1966, 0.3874, 0.922], ["C", "2i", 0.2588, 0.4324, 0.0509], ["C", "2i", 0.2836, 0.6434, 0.6136], ["C", "2i", 0.3174, 0.5808, 0.1144], ["C", "2i", 0.3333, 0.6965, 0.0493], ["C", "2i", 0.3625, 0.6117, 0.2492], ["C", "2i", 0.3941, 0.8336, 0.1187], ["C", "2i", 0.4015, 0.796, 0.6888], ["C", "2i", 0.4214, 0.7513, 0.3132], ["H", "2i", 0.0304, 0.2986, 0.6701], ["H", "2i", 0.082, 0.896, 0.9052], ["H", "2i", 0.1208, 0.9496, 0.4484], ["H", "2i", 0.1997, 0.2033, 0.4508], ["H", "2i", 0.1858, 0.4656, 0.8591], ["H", "2i", 0.2307, 0.1445, 0.0255], ["H", "2i", 0.2637, 0.3556, 0.115], ["H", "2i", 0.3053, 0.6823, 0.9461], ["H", "2i", 0.3472, 0.526, 0.3026], ["H", "2i", 0.414, 0.928, 0.0763], ["H", "2i", 0.4521, 0.7827, 0.4162], ["H", "2i", 0.4836, 0.9657, 0.2999], ["O", "2i", 0.1473, 0.2901, 0.2896], ["O", "2i", 0.4355, 0.88, 0.6145], ["O", "2i", 0.4464, 0.8192, 0.8074], ["N", "2i", 0.4373, 0.8584, 0.2476], ["F", "2i", 0.0967, 0.6472, 0.5299], ["F", "2i", 0.2461, 0.5523, 0.6908], ["F", "2i", 0.3931, 0.5859, 0.5437]], "relaxed_in": "r²SCAN+rVV10", "starting_structure": "a measured one from the Crystallography Open Database"}, "values": {"r²SCAN_gap_without_the_coupling_eV": 2.32, "r²SCAN_gap_with_the_coupling_eV": 2.32, "valence_top_at": "zone-boundary point k = (0, 0.5, −0.5)", "conduction_bottom_at": "near k = (0.14, 0.23, −0.13)", "valence_spin_splitting_meV": 0, "valence_spin_splitting_coefficient_α_eV_Å": 0, "conduction_spin_splitting_meV": 0, "conduction_spin_splitting_coefficient_α_eV_Å": 0}, "ground_state": {"method": "r²SCAN+rVV10", "program": "dft", "energy_above_hull_meV_per_atom": 278, "magnetic_order": "none"}, "notes_on_the_results": {"notes": ["Without the coupling, neither edge is a threefold level that lies clear of the other bands, so no split-off energy is given.", "The remaining notes are on the crystal's structure and ground state.", "Its volume ends 5% smaller than in the measured structure from which it began. The calculation leaves out thermal and zero-point expansion."]}, "run_times": {"this_property": ["r²SCAN single point, 2 runs (70 atoms): 13 s (18 k-points) and 47 s (60 k-points) on 16 vCPUs (Intel Xeon).", "r²SCAN single point with band energies, 2 runs (70 atoms, 18 k-points): 39 s (bands at 60 k-points) and 73 s (bands at 96 k-points) on 16 vCPUs (Intel Xeon).", "r²SCAN+SOC single point with band energies (70 atoms, 18 k-points, with a search for the band edges over many further k-points): 59 s on 16 vCPUs (Intel Xeon).", "Together these used 62 vCPU-minutes."]}}